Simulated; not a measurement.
{"material": "amorphous SiO₂/largely crystalline HfO₂ with an oxide layer of Cs, at 3.6×10¹⁴ cations/cm²", "family": "thinner and thicker dipole layers between amorphous silica and largely crystalline hafnia", "design": {"dopant": "Cs", "codopant": null, "share": 50, "cations": 4}, "added_cations_1e14_per_cm2": {"Cs": 3.63}, "method": "Learned potentials made this structure. NEP89 quenched the two films, and PET-MAD relaxed them, and then, with every mass set to 25 u, melted the middle of the stack at 5000 K, held it at 3200 K for 4.5 ps, cooled it to 1400 K in 9 ps and then to 100 K, and relaxed it. r²SCAN at 500 eV (PAW, Γ point, dipole correction) then relaxed it for up to 12 steps, towards 0.12 eV/Å. Atoms tagged 0 stayed where the potentials put them, and those tagged 2 moved as one body. The undoped stacks' and crystalline oxides' values were calculated beforehand in the DFT code, with the same PAW files. A threshold shift is the vacuum step of a blank, which is the same stack with a layer of HfO₂, less this stack's. The blank's layer has as many cations as this one. What HSE06 adds to the blank is taken from a blank with eight. No cell was tested for whether bonds still join the silica to the hafnia.", "check_against_measurements": "At this dose the method failed its check. With La, Al and Y, mean shifts from the blank were 0.165 V off, where predicting no shift gives 0.166, though the three came out in the measured order. From the stack with no layer, which wasn't the check's zero, they were 0.05 V off. The measured values were interpolated or scaled from other doses, and the other elements and quantities are unchecked at this one. No measured shift was compared for Cs.", "limits": "There is no silicon channel, gate metal or fixed charge, and the layer was put at the interface by hand. The potentials have no explicit long-range electrostatics. PET-MAD's energies favour large dipoles more than r²SCAN's do, so it probably exaggerates differences between layers. The slab's free faces can set its gap. The melt's height is fixed by an assumed volume for each oxide, which the added thickness mostly repeats.", "note": "This is one small glass. Its step scatters from glass to glass by 0.6 to 1.2 V, depending on the layer, so only the mean of many is a prediction. A state's shares are as the DFT code divides it among the atoms, and another division would give other shares.", "zero_of_the_shifts": "The blank only adds HfO₂ to HfO₂, which should shift nothing, yet its vacuum step lies 0.21 ± 0.05 V from that of the stack with no layer, for an unknown cause. So the zero of these shifts is unsure by about that much, and those from the blank were mostly more negative than the measured ones.", "threshold_shift_of_all_cells_V": {"mean": -1.535, "standard_error": 0.116, "cells": 126, "mean_from_the_stack_with_no_layer": -1.317}, "r2SCAN": {"vacuum_step_hafnia_less_silica_eV": -1.113, "slab_gap_eV": 4.007, "highest_filled_state_shares": {"Si": 0.0, "O": 0.95, "Hf": 0.04, "Cs": 0.0}, "lowest_empty_state_shares": {"Si": 0.0, "O": 0.4, "Hf": 0.6, "Cs": 0.0}, "threshold_shift_V": -0.465, "largest_force_left_eV_per_angstrom": 0.065, "dopants": {"Cs": {"effective_coordination_number": 7.16, "oxygen_bond_angstrom": 3.25, "share_of_its_oxygens_on_Si": 0.67, "share_of_its_oxygens_on_Hf": 0.4}}, "Si_O_Si_bridges": 48, "oxygens_on_one_Si": 2, "O_O_bonds": 0}, "structure_from_the_learned_potentials": {"cell_angstrom": [10.5, 10.5, 29.0], "elements": "Si O O O O Si O Si O O O O O O O O Si O O O O Si Si O Si Si Si Si O O O O O O O O O Si O O O Si Si O O O Si O Si Si Si Si O O Si O O O O O O O Si Si O O Si Si O Si O O O O O O O Hf O O O O O O Hf Hf Hf Hf Hf Hf Hf O O Hf Hf Hf Hf Hf Hf Hf Hf Hf Hf O O O O O Hf O O O Hf O O Hf O O O O O O O O O O O O O Hf O O Hf O O O O O Hf O O O O O Cs O Cs O Cs Cs", "tags": "000001100110010111111111100010001000000110111110011101001001010011111110221112121112121112222121111112212212211121221112221222122211222211122112111111", "positions_angstrom": [[9.438, 1.567, 7.601], [3.667, 6.087, 7.76], [10.252, 8.343, 5.98], [7.912, 2.169, 7.754], [0.241, 3.894, 8.882], [1.151, 8.059, 12.128], [4.513, 0.689, 15.231], [0.986, 3.529, 7.508], [6.335, 0.138, 7.515], [6.895, 5.534, 11.844], [4.915, 9.933, 10.628], [3.45, 8.221, 9.283], [4.907, 9.695, 5.623], [0.38, 1.144, 11.504], [9.073, 8.654, 8.479], [1.27, 3.979, 13.562], [0.499, 5.174, 12.731], [7.226, 0.784, 11.351], [0.673, 4.974, 11.128], [4.253, 9.992, 13.131], [2.756, 8.348, 11.878], [6.46, 6.925, 11.026], [7.589, 1.435, 12.801], [1.05, 6.696, 13.112], [10.032, 4.915, 9.902], [6.342, 1.71, 7.87], [2.511, 9.424, 8.693], [1.383, 8.343, 6.184], [0.521, 9.367, 12.973], [2.467, 2.821, 7.631], [5.47, 8.047, 7.564], [5.261, 2.635, 7.054], [7.765, 3.078, 12.745], [9.355, 0.16, 6.82], [1.267, 4.969, 6.834], [10.402, 2.577, 6.745], [9.43, 6.233, 9.22], [3.481, 10.419, 6.035], [10.253, 1.352, 8.995], [1.67, 10.227, 9.793], [5.487, 6.536, 9.723], [2.72, 5.62, 6.514], [4.661, 1.074, 13.606], [8.777, 4.125, 10.599], [5.762, 1.748, 9.413], [5.408, 7.776, 11.979], [1.944, 2.591, 14.323], [7.583, 8.795, 6.235], [6.082, 9.27, 6.7], [5.687, 0.883, 10.797], [4.298, 9.0, 11.863], [9.336, 7.955, 9.938], [2.229, 6.995, 5.75], [9.579, 9.648, 10.519], [9.071, 9.065, 6.891], [2.196, 9.582, 5.465], [0.914, 1.313, 14.035], [1.453, 8.596, 7.79], [3.56, 4.339, 5.847], [7.838, 7.698, 10.689], [3.37, 10.364, 7.675], [0.271, 7.631, 10.843], [4.518, 7.212, 8.572], [3.714, 2.834, 6.534], [8.978, 0.72, 13.331], [9.354, 5.142, 12.993], [0.057, 0.475, 12.939], [8.151, 4.481, 12.036], [3.372, 2.246, 13.66], [0.139, 0.272, 10.138], [4.868, 1.672, 11.932], [3.457, 1.497, 5.604], [0.198, 9.947, 21.509], [3.702, 2.173, 21.717], [0.289, 2.907, 18.081], [10.477, 5.868, 17.738], [7.275, 7.377, 18.653], [7.201, 0.701, 23.098], [5.803, 3.361, 19.721], [7.197, 9.946, 21.51], [6.16, 0.688, 19.077], [4.271, 2.202, 17.58], [2.062, 0.686, 18.86], [5.449, 7.107, 23.528], [7.415, 2.289, 18.981], [3.7, 0.699, 23.096], [5.379, 4.08, 17.68], [7.318, 9.517, 19.189], [0.069, 7.387, 19.012], [1.949, 8.538, 21.993], [8.95, 3.291, 22.013], [8.948, 4.665, 23.482], [1.951, 1.851, 23.533], [7.399, 5.544, 19.608], [5.45, 8.537, 21.993], [0.164, 10.389, 19.304], [2.286, 2.615, 17.929], [3.285, 5.543, 19.595], [3.463, 9.476, 19.32], [5.396, 7.495, 17.847], [5.446, 0.643, 16.935], [7.199, 5.957, 23.107], [3.699, 5.958, 23.107], [5.406, 8.755, 19.852], [8.949, 7.106, 23.528], [5.448, 9.912, 23.46], [3.484, 7.449, 18.655], [1.947, 4.665, 23.482], [5.45, 3.289, 22.014], [4.164, 9.602, 17.509], [5.334, 5.812, 19.234], [1.641, 8.79, 19.904], [0.199, 5.957, 23.106], [9.252, 6.106, 19.928], [3.697, 4.697, 21.528], [0.2, 0.701, 23.096], [6.679, 9.365, 17.232], [6.384, 1.183, 13.838], [9.174, 8.784, 19.91], [0.198, 4.699, 21.526], [5.449, 4.666, 23.482], [7.2, 4.699, 21.527], [8.79, 0.682, 19.037], [0.2, 2.176, 21.717], [8.952, 9.91, 23.461], [1.948, 7.107, 23.526], [6.746, 2.29, 17.064], [3.7, 7.421, 21.711], [0.198, 7.42, 21.709], [8.95, 8.536, 21.993], [2.009, 3.616, 19.87], [8.859, 3.469, 19.952], [1.951, 3.29, 22.013], [8.95, 1.849, 23.535], [7.199, 7.42, 21.71], [7.201, 2.175, 21.719], [7.433, 4.426, 18.01], [3.343, 4.504, 17.919], [0.097, 4.478, 19.308], [5.452, 1.85, 23.535], [1.95, 9.912, 23.461], [1.45, 6.15, 19.802], [0.123, 9.106, 17.821], [3.695, 9.946, 21.508], [3.545, 3.914, 10.674], [5.452, 5.927, 16.643], [9.233, 3.438, 15.715], [1.943, 2.775, 15.909], [2.277, 8.961, 15.487], [8.531, 7.67, 15.485]]}, "structure_after_r2SCAN": {"cell_angstrom": [10.5, 10.5, 29.0], "elements": "Si O O O O Si O Si O O O O O O O O Si O O O O Si Si O Si Si Si Si O O O O O O O O O Si O O O Si Si O O O Si O Si Si Si Si O O Si O O O O O O O Si Si O O Si Si O Si O O O O O O O Hf O O O O O O Hf Hf Hf Hf Hf Hf Hf O O Hf Hf Hf Hf Hf Hf Hf Hf Hf Hf O O O O O Hf O O O Hf O O Hf O O O O O O O O O O O O O Hf O O Hf O O O O O Hf O O O O O Cs O Cs O Cs Cs", "tags": "000001100110010111111111100010001000000110111110011101001001010011111110221112121112121112222121111112212212211121221112221222122211222211122112111111", "positions_angstrom": [[9.438, 1.567, 7.601], [3.667, 6.087, 7.76], [10.252, 8.343, 5.98], [7.912, 2.169, 7.754], [0.241, 3.894, 8.882], [1.105, 8.103, 12.137], [4.369, 0.924, 15.199], [0.986, 3.529, 7.508], [6.335, 0.138, 7.515], [6.832, 5.556, 11.824], [4.822, 9.991, 10.625], [3.45, 8.221, 9.283], [4.907, 9.695, 5.623], [0.352, 1.16, 11.498], [9.073, 8.654, 8.479], [1.158, 4.043, 13.544], [0.414, 5.234, 12.716], [7.148, 0.787, 11.361], [0.622, 5.004, 11.123], [4.213, 10.064, 13.142], [2.715, 8.388, 11.902], [6.429, 6.961, 11.024], [7.514, 1.47, 12.793], [0.977, 6.741, 13.108], [10.007, 4.908, 9.891], [6.342, 1.71, 7.87], [2.511, 9.424, 8.693], [1.383, 8.343, 6.184], [0.464, 9.413, 12.97], [2.467, 2.821, 7.631], [5.47, 8.047, 7.564], [5.261, 2.635, 7.054], [7.687, 3.111, 12.704], [9.355, 0.16, 6.82], [1.267, 4.969, 6.834], [10.402, 2.577, 6.745], [9.43, 6.233, 9.22], [3.481, 10.419, 6.035], [10.253, 1.352, 8.995], [1.665, 10.231, 9.792], [5.48, 6.548, 9.719], [2.72, 5.62, 6.514], [4.564, 1.182, 13.568], [8.736, 4.132, 10.573], [5.741, 1.762, 9.401], [5.377, 7.84, 11.954], [1.83, 2.675, 14.3], [7.583, 8.795, 6.235], [6.082, 9.27, 6.7], [5.623, 0.918, 10.788], [4.247, 9.056, 11.879], [9.325, 7.958, 9.94], [2.229, 6.995, 5.75], [9.558, 9.661, 10.51], [9.071, 9.065, 6.891], [2.196, 9.582, 5.465], [0.83, 1.365, 14.043], [1.453, 8.596, 7.79], [3.56, 4.339, 5.847], [7.826, 7.703, 10.692], [3.37, 10.364, 7.675], [0.26, 7.662, 10.834], [4.518, 7.212, 8.572], [3.714, 2.834, 6.534], [8.912, 0.766, 13.308], [9.271, 5.191, 12.952], [-0.004, 0.52, 12.936], [8.089, 4.507, 11.996], [3.242, 2.35, 13.578], [0.132, 0.276, 10.14], [4.801, 1.742, 11.902], [3.457, 1.497, 5.604], [-0.103, 10.468, 21.504], [3.401, 2.694, 21.712], [0.049, 3.437, 18.018], [10.198, 6.39, 17.743], [6.987, 7.879, 18.665], [6.9, 1.221, 23.093], [5.515, 3.87, 19.692], [6.896, 10.467, 21.506], [5.881, 1.191, 19.083], [4.013, 2.69, 17.522], [1.784, 1.174, 18.879], [5.148, 7.628, 23.524], [7.132, 2.79, 18.974], [3.399, 1.22, 23.092], [5.1, 4.582, 17.647], [7.029, 10.017, 19.209], [-0.213, 7.893, 19.044], [1.648, 9.059, 21.989], [8.648, 3.812, 22.008], [8.646, 5.186, 23.478], [1.649, 2.371, 23.528], [7.104, 6.045, 19.598], [5.148, 9.058, 21.988], [-0.131, 10.886, 19.29], [2.03, 3.059, 17.924], [2.999, 6.032, 19.578], [3.161, 9.963, 19.329], [5.105, 8.021, 17.863], [5.195, 1.108, 16.945], [6.897, 6.478, 23.103], [3.397, 6.478, 23.102], [5.111, 9.251, 19.857], [8.647, 7.627, 23.524], [5.146, 10.432, 23.455], [3.181, 7.946, 18.655], [1.646, 5.186, 23.477], [5.149, 3.81, 22.009], [3.89, 10.098, 17.54], [5.04, 6.315, 19.228], [1.332, 9.29, 19.905], [-0.102, 6.477, 23.102], [8.958, 6.603, 19.918], [3.396, 5.218, 21.523], [-0.101, 1.221, 23.092], [6.404, 9.849, 17.257], [6.298, 1.257, 13.826], [8.888, 9.296, 19.91], [-0.103, 5.219, 21.522], [5.148, 5.186, 23.477], [6.898, 5.22, 21.522], [8.501, 1.184, 19.019], [-0.102, 2.696, 21.713], [8.651, 10.431, 23.456], [1.647, 7.627, 23.522], [6.482, 2.769, 17.054], [3.398, 7.942, 21.707], [-0.103, 7.941, 21.705], [8.648, 9.057, 21.989], [1.721, 4.097, 19.867], [8.574, 3.971, 19.936], [1.65, 3.81, 22.008], [8.649, 2.37, 23.53], [6.898, 7.941, 21.706], [6.9, 2.696, 21.714], [7.148, 4.941, 17.982], [3.057, 4.97, 17.91], [-0.182, 4.982, 19.284], [5.151, 2.37, 23.531], [1.649, 10.433, 23.457], [1.167, 6.634, 19.806], [-0.166, 9.595, 17.822], [3.393, 10.466, 21.504], [3.496, 4.002, 10.758], [5.143, 6.459, 16.653], [9.027, 3.548, 15.656], [1.774, 2.931, 15.878], [2.14, 9.1, 15.518], [8.267, 7.893, 15.678]]}, "run_times": ["melt and quench of 2 cells with the learned potential PET-MAD, 64 runs (150 atoms): 2,106 to 4,467 s each on 4 vCPUs (AMD EPYC, Intel Xeon).", "r²SCAN relaxation, 127 runs (150 atoms): 109 to 1,030 s each on 16 vCPUs (AMD EPYC, Intel Xeon).", "HSE06 single point, 4 runs (150 atoms): 405 to 669 s each on 16 vCPUs (AMD EPYC, Intel Xeon)."]}